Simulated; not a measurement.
{"formula": "AgGaS2", "space_group": "I-42d", "property": "lattice thermal conductivity", "of": {"temperature_K": 600}, "method": {"name": "the phonons' Boltzmann equation with three-phonon, four-phonon and isotope scattering, and wave-like tunnelling between branches, on forces from r²SCAN", "program": "The DFT code, phono3py 4.13 and FourPhonon 1.3, with our own scripts for the force constants", "known_error": "In our tests near 300 K, some in PBEsol, crystals that were too anharmonic for this method or had imaginary modes came out at 0.3 to 4 times the measured value."}, "notes": ["Wavevectors q are in the reciprocal axes of the conventional cell.", "The remaining notes are on the crystal's structure and ground state.", "r²SCAN puts Cu's and Ag's filled d levels too high, so such a compound's gap is typically 0.6 to 1.1 eV too narrow, and can close."], "caution": "Some of these results are doubtful; see the notes after them.", "structure": {"cell": {"a": 5.756, "c": 10.392}, "sites": [["Ag", "4a", 0, 0, 0], ["Ga", "4b", 0, 0, 0.5], ["S", "8d", 0.2893, 0.25, 0.125]], "relaxed_in": "r²SCAN", "starting_structure": "a calculated one from the Materials Project"}, "values": {"conductivity_W_per_m_K": null}, "measured": ["The measured thermal conductivity of the lattice is 1.4 W/(m K), along c (quoted by Kurus et al., 2021).", "The measured thermal conductivity of the lattice is 1.5 W/(m K), in the basal plane (quoted by Kurus et al., 2021).", "Defects scatter too, so a real sample's value tends to lie below a perfect crystal's."], "ground_state": {"method": "r²SCAN", "program": "dft", "energy_above_hull_meV_per_atom": 0, "magnetic_order": "none"}, "notes_on_the_results": {"notes": ["The conductivity isn't settled, since in displacements as large as thermal motion's at 600 K the cubic forces are 30.2% of the harmonic ones, and we trust force constants of the lattice at rest only up to 30%. The fitted force constants give no imaginary phonon.", "Its phonons' widths are on average 8.5% of their frequencies, where we trust this perturbation theory only up to 8%. Without four-phonon scattering, whose calculated rates are unsure once they are so high, the mean width would be 5.5%. The solution itself came to 0.55 W/(m K), as a mean over directions. That and the figures below may be far off, and count as no values. In our tests, crystals that were too anharmonic mostly came out at 0.4 to 0.9 times their measured conductivities, but CuI at 4 times. The force constants were fitted to the forces in 140 randomly displaced supercells, with Born charges found by perturbation theory with r²SCAN.", "By direction, the solution came to 0.56 W/(m K) in the plane of a and b, and 0.55 along c.", "The heat capacity is 1.88 MJ/(m³ K). In displacements as large as classical thermal motion's, the cubic forces are 30% of the harmonic ones. The strongest bonds set that figure, which says little of a loosely held atom. Over all the modes, most of which carry little heat, the phonons' widths are on average 8.5% of their frequencies, and would be 5.5% without four-phonon scattering. Four-phonon collisions make 43% of the scattering of those that carry the heat.", "Half of the heat is carried by phonons below 32 cm⁻¹, and nine tenths below 121, in a spectrum that reaches 388 and whose widest gap runs from 243 to 287. Half is carried by free paths of over 5.0 nm, in modes that hold 0.79% of the heat capacity. Half is carried by phonons that are faster than 1.6 km/s, and half by those that live longer than 3.2 ps. These medians follow whichever modes still carry the heat, so more scattering can raise them.", "By frequency, in steps of 25 cm⁻¹ from zero, the shares of the heat are 37, 32, 10, 3, 9, 2, 1, 0 and 1%, with 5% above 225. By branch, counted from the lowest at each wavevector, the first 6 carry 25, 26, 13, 4, 6 and 4%, and the other 18 together 22%.", "These are the 8 modes with the largest shares of the heat on this mesh of 1,210 wavevectors, each with its number of equivalent wavevectors, its frequency, speed and lifetime, and their joint share: branch 2 at q = (1/11, 0, 0), ×4, 13 cm⁻¹, 2.3 km/s, 51 ps, 10.0%; branch 1 at q = (1/11, 0, 1/5), ×8, 14 cm⁻¹, 1.6 km/s, 24 ps, 4.5%; branch 3 at q = (0, 0, 1/5), ×2, 26 cm⁻¹, 3.7 km/s, 13 ps, 4.3%; branch 3 at q = (1/11, 0, 0), ×4, 23 cm⁻¹, 4.3 km/s, 5.3 ps, 3.4%; branch 1 at q = (1/11, 1/11, 1/5), ×8, 17 cm⁻¹, 1.6 km/s, 16 ps, 2.6%; branch 1 at q = (1/11, 0, 0), ×4, 11 cm⁻¹, 2.1 km/s, 16 ps, 2.6%; branch 2 at q = (2/11, 1/11, 1/5), ×16, 27 cm⁻¹, 2.0 km/s, 5.1 ps, 2.0%; branch 2 at q = (2/11, 0, 0), ×4, 24 cm⁻¹, 2.1 km/s, 16 ps, 1.9%. The modes nearest Γ also stand for the longer waves that the mesh misses, so their shares, and those of the lowest frequencies, depend on the mesh. The four-phonon rates are sampled at random, so the lifetime and share of a mode that is scattered mostly that way can be far off.", "It would be 67% higher without four-phonon scattering, the same with one isotope of each element, and the same by relaxation times, which treat every collision as resisting the flow. Tunnelling between modes gives 33% of it, or 0.18 W/(m K), which is left out of the shares of the heat above. Tunnelling isn't calculated again for any figure in grains, with one isotope or without four-phonon scattering. Our own correction for the longest sound waves, which phono3py's mesh samples poorly, gives 9% of the conductivity. In grains of 100 nm, whose walls scatter every phonon, it is 0.50 W/(m K), or 91% as much.", "At 600 K its phonons are strongly damped. Heat then also shifts their frequencies, which is left out, and can change the value by a third or more.", "A separate calculation of its harmonic spectrum, by frozen waves, found no imaginary mode at its own wavevectors.", "The remaining notes are on the crystal's structure and ground state.", "The crystal's relaxation began in space group Cc with 8 atoms in the primitive cell, and ended within 0.03 Å of the higher symmetry of space group I-42d."]}, "run_times": {"this_property": ["Drawing of randomly displaced supercells: 2 s on 4 vCPUs (AMD EPYC).", "r²SCAN single point, 62 runs: from 7 s (40 atoms, 9 k-points) to 12 s (40 atoms, 12 k-points) on 16 vCPUs (AMD EPYC), summing to 9.6 min.", "r²SCAN single point, 82 runs: from 14 s (24 atoms, 12 k-points) to 30 s (32 atoms, 12 k-points) on 4 vCPUs, summing to 29 min.", "r²SCAN DFPT permittivity and Born charges with their ground state (8 atoms, 100 k-points, 100-point k-mesh for the density and further k-points of its own for the field's response): 32 s on 16 vCPUs (AMD EPYC).", "phono3py and FourPhonon, phonon Boltzmann transport with three-phonon scattering and randomly sampled four-phonon processes, after a fit of force constants to given forces (8 atoms, 1,210 three-phonon q-points): 2.4 min on 16 vCPUs (Intel Xeon).", "Together these used 5.3 vCPU-hours."]}}